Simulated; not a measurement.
{"formula": "Cu2HgGeS4", "space_group": "I-42m", "property": "Seebeck coefficient against doping and temperature", "of": {"carriers": "electrons"}, "method": {"name": "Boltzmann equation at a constant relaxation time, on HSE06's bands with spin–orbit coupling, as our own script fitted them to its levels and r²SCAN's", "program": "The DFT code and BoltzTraP2 26.3.1", "known_error": "In our tests on 16 doped crystals with gaps under 1 eV in r²SCAN, it missed 66 measured coefficients by 20 μV/K in the median, and nine in ten by under 70."}, "notes": ["BoltzTraP2 interpolated the bands from 184 k-points that symmetry leaves distinct, and misses further points near the edges by about 2 meV.", "Each mass is that of one parabolic band with as many electrons and the same conductivity or Seebeck coefficient.", "The values without an axis are for grains of all orientations side by side.", "While one sign of carrier conducts, the coefficient depends on how the relaxation time changes with energy, and not on its length. The second set of values has scattering in proportion to the density of states, which in doped crystals missed measurements by more, nearly always falling short, and sometimes had the wrong sign.", "Doping only moves the Fermi level in the static crystal's bands, which is crude at 10²¹ per cm³. Phonon drag and polarons are left out, and whether the crystal can be so doped or so heated isn't calculated.", "The remaining notes are on the crystal's structure and ground state.", "The ground state's two gaps alone don't show whether spin–orbit coupling has inverted the bands.", "r²SCAN puts Cu's and Ag's filled d levels too high, so such a compound's gap is typically 0.6 to 1.1 eV too narrow, and can close."], "caution": "Some of these results are doubtful; see the notes after them.", "values": {"net_doping_per_cm3": [1e+18, 1e+19, 1e+20, 1e+21], "seebeck_coefficient_microvolt_per_K": {"300 K": [-254, -96, -28, null], "600 K": [-348, -167, -61, null], "900 K": [-408, -222, -98, null]}, "seebeck_coefficient_with_scattering_by_density_of_states_microvolt_per_K": {"300 K": [-201, -57, -5, null], "600 K": [-287, -112, -8, null], "900 K": [-340, -154, -19, null]}, "seebeck_coefficient_by_axis_microvolt_per_K": {"a": {"300 K": [-255, -97, -28, null], "600 K": [-349, -168, -62, null], "900 K": [-410, -224, -100, null]}, "c": {"300 K": [-253, -95, -26, null], "600 K": [-345, -164, -58, null], "900 K": [-405, -218, -93, null]}}, "conductivity_over_relaxation_time_1e18_per_ohm_m_s": {"300 K": [0.17, 1.6, 11, null], "600 K": [0.15, 1.5, 11, null], "900 K": [0.14, 1.3, 10, null]}, "conductivity_over_relaxation_time_by_axis_1e18_per_ohm_m_s": {"a": {"300 K": [0.17, 1.6, 11, null], "600 K": [0.16, 1.5, 11, null], "900 K": [0.14, 1.4, 11, null]}, "c": {"300 K": [0.17, 1.5, 10, null], "600 K": [0.15, 1.4, 9.8, null], "900 K": [0.14, 1.3, 9.4, null]}}, "undoped_seebeck_coefficient_microvolt_per_K": {"600 K": -588, "900 K": -376}, "undoped_seebeck_coefficient_with_scattering_by_density_of_states_microvolt_per_K": {"600 K": -913, "900 K": -603}, "undoped_seebeck_coefficient_by_axis_microvolt_per_K": {"a": {"600 K": -595, "900 K": -379}, "c": {"600 K": -575, "900 K": -371}}, "undoped_conductivity_over_relaxation_time_1e18_per_ohm_m_s": {"600 K": 0.0001, "900 K": 0.0071}, "undoped_conductivity_over_relaxation_time_by_axis_1e18_per_ohm_m_s": {"a": {"600 K": 0.0001, "900 K": 0.0072}, "c": {"600 K": 0.0001, "900 K": 0.0069}}, "undoped_carriers_of_each_sign_per_cm3": {"600 K": 540000000000000.0, "900 K": 4.1e+16}, "fermi_level_above_the_conduction_band_bottom_eV": {"300 K": [0.0, 0.1, 0.39, null], "600 K": [-0.08, 0.07, 0.38, null], "900 K": [-0.17, 0.03, 0.35, null]}, "conductivity_mass_in_electron_masses": {"300 K": [0.16, 0.18, 0.26, null], "600 K": [0.18, 0.19, 0.27, null], "900 K": [0.2, 0.21, 0.28, null]}, "seebeck_mass_in_electron_masses": {"300 K": [0.15, 0.16, 0.2, null], "600 K": [0.16, 0.17, 0.22, null], "900 K": [0.17, 0.18, 0.25, null]}, "highest_power_factor_over_relaxation_time_1e10_W_per_m_K2_s": {"300 K": 1.5, "600 K": 6.1, "900 K": 15}, "doping_at_that_power_factor_per_cm3": {"300 K": 5e+18, "600 K": 2e+20, "900 K": 2e+20}, "seebeck_coefficient_at_that_power_factor_microvolt_per_K": {"300 K": -131, "600 K": -60, "900 K": -89}, "with_a_coefficient_of_at_least_100_microvolt_per_K": {"highest_power_factor_over_relaxation_time_1e10_W_per_m_K2_s": {"600 K": 4.2, "900 K": 9.6}, "doping_at_that_power_factor_per_cm3": {"600 K": 2e+19, "900 K": 9e+19}, "seebeck_coefficient_at_that_power_factor_microvolt_per_K": {"600 K": -132, "900 K": -100}}, "gap_of_these_bands_eV": 1.09}, "structure": {"cell": {"a": 5.507, "c": 10.494}, "sites": [["Cu", "4d", 0, 0.5, 0.25], ["Hg", "2a", 0, 0, 0], ["Ge", "2b", 0, 0, 0.5], ["S", "8i", 0.2251, 0.2251, 0.365]], "relaxed_in": "r²SCAN", "starting_structure": "a measured one from the Crystallography Open Database"}, "ground_state": {"method": "r²SCAN", "program": "dft", "energy_above_hull_meV_per_atom": 0, "magnetic_order": "none"}, "notes_on_the_results": {"notes": ["The bands are r²SCAN's, corrected by a fit to HSE06's own levels at 42 k-points. Near the edges the fit misses a point that is left out of it by about 7 meV, on average.", "The bands have a gap of 1.09 eV, against a gap of 0.28 eV in r²SCAN with spin–orbit coupling.", "Within 0.3 eV of their bottom, the conduction bands have minima at Γ (one valley).", "The undoped values hang on the gap, and the coefficient above all on the assumption that electrons and holes have the same relaxation time. At 600 and 900 K they hold only for a perfect crystal, since a real one's defects can outnumber so few carriers. At 600 K the coefficient can be tens of μV/K off, since the sums count no state over 18 kT from the Fermi level. At 300 K the gap is too wide for the sums to give them.", "A null Seebeck coefficient at one doping is where the Fermi level would lie over 0.5 eV beyond the gap, which wasn't calculated.", "The highest power factor is sought among the dopings of 10¹⁷ to 10²¹ per cm³ that give the coefficient the carriers' own sign, and leave the Fermi level within 0.5 eV of the gap. At 600 and 900 K it is still rising at one of those limits. At 600 and 900 K its coefficient is under 100 μV/K in size, so the carriers' own conduction of heat would leave a poor thermoelectric."]}, "run_times": {"this_property": ["r²SCAN+SOC single point with band energies, 5 runs (8 atoms, 147 k-points): from 11 s (bands at 12 k-points) to 34 s (bands at 30 k-points) on 16 vCPUs, summing to 1.7 min.", "r²SCAN+SOC single point with band energies, 2 runs (8 atoms, 147 k-points): 28 s (bands at 3 k-points) and 30 s (bands at 6 k-points) on 4 vCPUs (AMD EPYC).", "Gaussian-process model of a hybrid's correction to the bands, 3 runs: 1 s each on 4 vCPUs (Intel Xeon), summing to 3 s.", "HSE06+SOC single point with band energies, 2 runs (8 atoms, 3×3×3 k-mesh, light settings): 3.7 min (bands at 16 k-points) and 7.0 min (bands at 20 k-points) on 16 vCPUs (AMD EPYC).", "BoltzTraP2, band interpolation and Boltzmann transport (8 atoms, 10 bands, 184 irreducible k-points): 9 s on 4 vCPUs (Intel Xeon).", "BoltzTraP2, band interpolation and search for valleys (8 atoms, 10 bands, 184 irreducible k-points): 9 s on 4 vCPUs (Intel Xeon).", "Together these used 3.4 vCPU-hours."]}}